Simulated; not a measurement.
{"step": "WHCl5* + H* → WCl5* + H2*", "face": "W(110)", "about": "Part of a network of reactions for the thermal atomic layer deposition of W on itself. The slab was cut from the crystal at rev-vdW-DF2's lattice (a = 3.172 Å), and is 6.7 Å thick, with its lowest 50% of atoms held. In rev-vdW-DF2's tests of this slab with Cl, CO and an adatom, a finer k-mesh than the energies' moved an energy of adsorption by up to 0.04 eV (2.1%), a wider cell (where the site was the same) by 0.010 eV (0.5%), and more held layers by 0.02 eV (0.8%), where the percentages are of those energies' mean size.", "method": "Plane-wave PAW DFT in our DFT code. rev-vdW-DF2 made the structures and vibrations, from starts that learned potentials proposed, and r²SCAN+rVV10, optB88-vdW and RPBE are single points on those structures. optB88-vdW is close kin to rev-vdW-DF2, so their agreement shows little, and RPBE has no dispersion, so it binds large fragments too weakly. A star marks what is adsorbed. Each fragment is alone in its cell on a clean face, where a film that grows is crowded and rough. Energies are electronic, with no zero-point energy unless they say so. The slab is W64, with its lowest 32 atoms held, in a cell of 1.14 nm² by 25 Å, with a dipole correction. Its k-mesh is 3×3 for structures and 3×3 for energies, which are extrapolated from a Gaussian smearing of 0.2 eV. Each energy had a search for lower electronic states. rev-vdW-DF2's also tested for a magnet, and the other methods have spin only where it found one. Wavenumbers are with the slab held still, so by the reduced mass the stretch of a bond to one of its atoms is too low, by up to about half where that atom is much the lighter. Reactants and products are each at their lowest found, and apart, from runs that aren't among those timed here. For a metal complex that any cycle doses, a whole silane, H2, O2, O3 and N2O, that is only among the forms in which it lands from the gas. Atoms count as bonded within 1.22 times the sum of their covalent radii plus 0.1 Å, and hollows of different stacking aren't told apart.", "search": "The learned potential PET-MAD began 36 scans and 80 guesses with the bonds half made, and refined the lowest. Another learned potential climbed from 32 copies of the lowest tops. DFT tried 1 of the lowest paths, and a lower one may exist. Moves between sites and conformers are taken to be faster than the step. One calculator jumped between all these structures, which is the likely cause of any warning on its trajectory's energy.", "known_errors": ["Against 15 barriers of small molecules on Ru, Rh, Ir and NiAl, derived from measurements (three are those of functionals that match molecular beams, one of them RPBE), the mean absolute error was 0.41 eV (46% of the mean size) in rev-vdW-DF2, 0.50 (55%) in r²SCAN+rVV10, 0.35 (39%) in optB88-vdW and 0.16 (18%) in RPBE. On average rev-vdW-DF2 put the 7 from the gas 0.56 eV (77%) too low, the 5 splittings on the surface 0.29 eV (31%) too low and the 3 recombinations 0.28 eV (22%) too high. In rev-vdW-DF2, 29 differences between them of over 0.2 eV (0.87 on average) were 58% off, and 86% had the right sign. So rev-vdW-DF2 missed our pass mark (0.2 eV and 25%, with differences under 50% off and 85% right in sign). RPBE met it. Trends between faces are barely tested. No measured case had a halogen, a precursor or a large ligand, or was on Mo or a silicide.", "In all 26 whole reactions that were checked against tabulated enthalpies (of metal halides, carbonyls and RuO₄), all four methods put the way from the gaseous precursor to the film too far uphill, by a mean 1.6 to 1.9 eV a molecule (47% to 57% of the mean size). Their spread doesn't show this error, and how it's shared among the steps is unknown.", "A random 162 steps were searched again on PET-MAD alone, about three times as hard and from another seed. In rev-vdW-DF2 its top was over 0.1 eV lower (about 14% of a typical barrier) in 24, and that much higher in 11. Only 10 of the lower ones were converged saddles that lead to the products, and those were at most 0.5 eV lower.", "As a test of the program alone, VASP made r²SCAN+rVV10 single points on the same structures for 1099 steps of smaller fragments without spin. Its barriers differed from our DFT code's by a mean 0.004 eV (0.6% of their mean size), and by at most 0.03."], "outcome": "On the lowest proposed path DFT couldn't converge this step's saddle, so the barrier is only an estimate, which may be too high or too low. The top is no stationary point: DFT relaxed it with its reacting coordinates held where PET-MAD's path was highest, and with springs on any other bond within the adsorbate that was about to part. ", "reaction_energy_eV": {"rev-vdW-DF2": -0.26, "r²SCAN+rVV10": -0.06, "optB88-vdW": -0.24, "RPBE": -0.29, "range": "0.23 eV, 108% of their mean size (0.20 eV without RPBE)", "signs": "agree"}, "in_rev-vdW-DF2": {"apart": {"WHCl5*": "W to 3 W; Cl to 2 W (×2); Cl to 1 W (×2); H to 3 W", "H*": "H to 3 W", "WCl5*": "W to 4 W; Cl to 1 W (×2); Cl to 2 W (×2)", "H2*": "H to 1 W (×2)"}, "at_the_top": {"bonds_to_the_slab_Å": {"W1–W(s)": [2.71, 2.75, 3.2], "Cl2–W(s)": [2.57, 2.69, 2.87], "Cl3–W(s)": [2.52], "Cl5–W(s)": [2.54], "Cl6–W(s)": [2.45], "H7–W(s)": [1.87, 1.89, 1.99], "H8–W(s)": [1.86, 1.88, 1.89, 1.96]}, "own_bonds_Å": {"W1–Cl2": 2.53, "W1–Cl3": 2.59, "W1–Cl4": 2.35, "W1–Cl5": 2.45, "W1–Cl6": 2.41, "W1–H7": 2.03}, "bader_charge_e": -2.2, "bader_charges_e": {"W1": 1.35, "Cl2": -0.56, "Cl3": -0.54, "Cl4": -0.52, "Cl5": -0.54, "Cl6": -0.53, "H7": -0.39, "H8": -0.47}, "work_function_eV": {"clean": 5.02, "with_it": 5.51}, "d_band_centre_of_the_bonded_atoms_when_clean_eV": -0.04, "largest_move_of_a_slab_atom_Å": 0.21, "wavenumbers_cm-1": "33 41 61 83 95 101 116 119 136 173 177 190 225 242 245 259 282 330 664 871 1253 1287 1333 1513"}}, "doubts": ["Some of these results are doubtful; see the notes after them."], "notes_on_the_results": {"doubts": ["WHCl5* has a pose 0.27 eV lower in rev-vdW-DF2 that counts as broken, though its W–Cl distance is only 3.20 Å, so its energy depends on where a bond is taken to end."]}, "run_times": ["a search for a fragment's poses with the learned potential PET-MAD (71 atoms): 636 s on 16 vCPUs (AMD EPYC).", "a search for a step's saddles with the learned potential PET-MAD (72 atoms): 1,456 s on 16 vCPUs (AMD EPYC).", "rev-vdW-DF2 search for a saddle and its ends in our DFT code, with the learned potential PET-MAD choosing the steps (72 atoms): 4,437 s on 16 vCPUs (AMD EPYC).", "rev-vdW-DF2 relaxation of a slab in our DFT code (64 atoms): 78 s on 16 vCPUs (Intel Xeon).", "rev-vdW-DF2 single point on a slab in our DFT code, with a search for lower electronic states, 3 runs (64 to 72 atoms): 122 to 533 s each on 16 vCPUs (AMD EPYC, Intel Xeon).", "r²SCAN+rVV10 single point on a slab in our DFT code, with a search for lower electronic states, 2 runs (64 to 72 atoms): 151 to 205 s each on 16 vCPUs (AMD EPYC).", "optB88-vdW single point on a slab in our DFT code, with a search for lower electronic states, 2 runs (64 to 72 atoms): 45 to 86 s each on 16 vCPUs (AMD EPYC).", "RPBE single point on a slab in our DFT code, with a search for lower electronic states, 2 runs (64 to 72 atoms): 29 to 39 s each on 16 vCPUs (AMD EPYC).", "searches for saddles and their ends with a learned potential, and not DFT (72 atoms): 34 s on one shared H100.", "rev-vdW-DF2 force constants of an adsorbate by finite differences in our DFT code, 2 runs (72 atoms): 677 to 981 s each on 16 vCPUs (AMD EPYC, Intel Xeon)."]}